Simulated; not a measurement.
{"formula": "C6H12Cl2MnN4O2", "space_group": "P2_1/c", "property": "magnetic ordering temperature, exchange couplings and magnons", "method": {"name": "r²SCAN+rVV10 fit to collinear orders' energies, with a classical Monte Carlo", "program": "The DFT code and UppASD 6.0.2", "known_error": "On insulators in our tests, it came within a quarter of the measured ordering temperature for 8 of 17, and was mostly too high."}, "notes": ["These values belong to the calculated collinear order, which may well not be the real one, and another order would have others.", "The couplings are from the energies of collinear orders, with the relaxed crystal held. 13 runs were made, in cells of up to 108 atoms. The k-meshes have 12 to 27 points.", "The Curie–Weiss temperature is much rougher than an ordering temperature, and can have the wrong sign where couplings compete.", "A coupling's neighbours are the number of such pairs that an atom of its first site has, on average.", "With the same couplings, quantum spins S would have mean-field and Curie–Weiss temperatures (S + 1)/S times as large as these classical ones.", "For Cr, Mn, Fe and Ni, r²SCAN's couplings are about 1.2 to 2.2 times too strong (judging by Alaei et al., arXiv:2504.15764). Classical spins order too low, which partly hides that in the temperature.", "The remaining notes are on the crystal's structure and ground state.", "Without a U, the gap in r²SCAN+rVV10 of a compound with moments on an open d shell can be several times too narrow.", "r²SCAN+rVV10 can choose the wrong magnetic order, or give one to a crystal that really has none."], "caution": "Some of these results are doubtful; see the notes after them.", "structure": {"cell": {"a": 7.851, "b": 9.125, "c": 7.985, "beta": 95.56}, "sites": [["Mn", "2a", 0, 0, 0], ["C", "4e", 0.3393, 0.0195, 0.2531], ["C", "4e", 0.3634, 0.1531, 0.0334], ["C", "4e", 0.4944, 0.5651, 0.2375], ["O", "4e", 0.085, 0.0319, 0.7485], ["N", "4e", 0.2514, 0.075, 0.1093], ["N", "4e", 0.4819, 0.6502, 0.3776], ["H", "4e", 0.0287, 0.1076, 0.6759], ["H", "4e", 0.0843, 0.5564, 0.179], ["H", "4e", 0.2772, 0.5501, 0.8378], ["H", "4e", 0.3376, 0.2102, 0.9155], ["H", "4e", 0.372, 0.6949, 0.4137], ["H", "4e", 0.3855, 0.5441, 0.1482], ["Cl", "4e", 0.1173, 0.7383, 0.0129]], "relaxed_in": "r²SCAN+rVV10", "starting_structure": "a measured one from the Crystallography Open Database"}, "values": {"neel_temperature_K": 1.7, "mean_field_temperature_K": 4.2, "curie_weiss_temperature_K": -4.2, "model_keeps_the_order": true, "magnon_bandwidth_meV": 0.43, "fastest_magnon_speed_km_per_s": 0.3, "mean_spins_with_what_they_induce_μB": {"Mn": 5.0}, "chief_couplings": [{"pair": "Mn–Mn", "distance_Å": 6.06, "neighbours": 4, "spins": "opposed", "J_meV": -0.27}]}, "ground_state": {"method": "r²SCAN+rVV10", "program": "dft", "energy_above_hull_meV_per_atom": 153, "magnetic_order": "antiferromagnetic"}, "notes_on_the_results": {"notes": ["They are fitted to E = −Σ J e·e over pairs of unit vectors, so a positive J favours parallel spins. There are 4 couplings, out to 9.1 Å, which take in those of longer bonds. Of the couplings, 3 are too small to tell from none, and taken as none. The fit misses the energies by 0.03 meV per spin, where those energies span 1.1 meV per spin. So large a misfit could hide weak couplings that matter, so the results are rough.", "All of one atom's couplings add up to: Mn +1.07 meV. In such a sum each counts as positive where it favours this order. In the model, parallel spins lie 1.1 meV per spin above this order, with the structure held.", "In the model this order is stable against every small turn, so no spiral, canting or other order lies lower.", "In one direction its order has next to no stiffness, since its layers or chains are hardly coupled or since couplings cancel, and a lone layer or chain of such spins never quite orders. So the Monte Carlo's figure is only an estimate: the temperature at which the order spreads across the finite sample that was simulated, or across one of its layers. Whether and where the real crystal orders would depend on its anisotropy and on quantum fluctuations, which are left out.", "The magnons are from linear spin-wave theory without anisotropy. The long waves' speed in the slowest direction couldn't be settled."]}, "run_times": {"this_property": ["r²SCAN+rVV10 single point, 13 runs (spin-polarised): from 9 s (54 atoms, 3×3×3 k-mesh) to 38 s (108 atoms, 12 k-points) on 16 vCPUs, summing to 4.4 min.", "UppASD, classical Heisenberg Monte Carlo temperature scan with the model's ground state and spin waves (2 spins and 4 couplings per cell, supercells of some thousands of spins): 69 s on 16 vCPUs (AMD EPYC).", "Together these used 89 vCPU-minutes."]}}